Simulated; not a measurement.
{"formula": "MnH2Br4", "space_group": "P-1", "property": "orbital make-up of the electronic states", "method": {"name": "r²SCAN+U+rVV10 (U = 1.7 eV on Mn), with Löwdin's projections of the states", "program": "our DFT code", "known_error": "In our tests on eleven compounds of Cr to Ni, VASP's U, which acts on other orbitals than our DFT code's, gave the d states 1 to 9 points more of the valence edge, in one made the lowest empty state another band's, and moved the d states' centre up by up to 0.4 eV and the anion's p down by up to 0.6 in the five where those were compared, while another choice of orbitals often changes a share by 10 to 60% of itself."}, "notes": ["Our DFT code projects the states on free atoms' orbitals, made orthogonal by Löwdin's method, and our own script averages over energy, so counts and shares are approximate.", "A shell's centre is the mean energy of the middle 80% of its filled states, over all its element's atoms, and its marks are the means around their 10% and 90% points. Its count includes its share of the bonds, so a formally empty shell has one too.", "Energies are from the valence-band top, and states are counted down to −12 eV, or −17 for Br 4p. A shell may have gaps between its marks, so its centre is a mean and needn't be a level. Weight in a distant band can pull a mark far out, and the centre too.", "The U lowers the filled states of the shell that it acts on and raises the empty ones, so these figures depend on its size.", "The shares of the highest filled and the lowest empty state are means over any states that are degenerate with them. Those within 0.3 eV can differ, since a flatter band nearby can outweigh that state.", "The rest of the states lies in shells that aren't named, such as most elements' outer s, or in no orbital, as between the atoms. Most metals' empty p shells aren't projected on, so their neighbours' counts and shares take in part of that weight.", "These states are calculated without spin–orbit coupling, which would split Br 4p.", "The remaining notes are on the crystal's structure and ground state.", "In our tests on five chlorides and bromides, the gap in r²SCAN with a U was up to 1.5 eV too narrow.", "r²SCAN+U+rVV10 can choose the wrong magnetic order, or give one to a crystal that really has none."], "caution": "The crystal's structure or ground state is in some doubt; see the notes after the results.", "structure": {"cell": {"a": 3.855, "b": 6.179, "c": 6.91, "alpha": 87.5, "beta": 89.78, "gamma": 94.03}, "sites": [["Mn", "1a", 0, 0, 0], ["H", "2i", 0.2134, 0.4416, 0.2512], ["Br", "2i", -0.0014, 0.2524, 0.3292], ["Br", "2i", 0.5265, 0.2376, 0.8346]], "relaxed_in": "r²SCAN+U+rVV10 (U = 1.7 eV on Mn)", "starting_structure": "a calculated one from the Alexandria database"}, "values": {"filled_shells": {"Mn 3d": {"electrons_per_atom": 5.2, "centre_eV": -3.45, "lower_mark_eV": -4.2, "upper_mark_eV": -1.3}, "H 1s": {"electrons_per_atom": 0.5, "centre_eV": -5.83, "lower_mark_eV": -6.1, "upper_mark_eV": -5.0}, "Br 4p": {"electrons_per_atom": 5.4, "centre_eV": -2.38, "lower_mark_eV": -5.2, "upper_mark_eV": -1.0}}, "shares_within_0.3_eV_of_the_valence_band_top_percent": {"Br 4p": 77, "Mn 3d": 22, "the rest": 1}, "shares_within_0.3_eV_of_the_conduction_band_bottom_percent": {"Mn 3d": 86, "H 1s": 3, "Br 4p": 3, "the rest": 9}, "shares_of_the_highest_filled_state_percent": {"Br 4p": 78, "Mn 3d": 22}, "shares_of_the_lowest_empty_state_percent": {"Mn 3d": 85, "H 1s": 2, "Br 4p": 2, "the rest": 11}}, "ground_state": {"method": "r²SCAN+U+rVV10", "program": "our DFT code", "energy_above_hull_meV_per_atom": 29, "magnetic_order": "antiferromagnetic"}, "notes_on_the_results": {"notes": ["The remaining notes are on the crystal's structure and ground state.", "The crystal's relaxation moved far from the starting structure."]}, "run_times": {"this_property": ["Our DFT code, r²SCAN+U+rVV10 single point with density of states (14 atoms, 63 k-points, 630-point k-mesh for the density of states, spin-polarised): 2.4 min on 16 vCPUs (Intel Xeon)."]}}